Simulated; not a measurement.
{"formula": "ZnSiP2", "space_group": "I-42d", "property": "the elastic constants, and the bulk, shear and Young's moduli", "method": {"name": "small strains, starting from the crystal as relaxed in revPBE", "program": "our DFT code", "run_in": "revPBE", "as_run": ["Our DFT code strained the relaxed crystal, in revPBE."], "in_general": "The cell is strained slightly along each independent direction, its atoms are relaxed, and the elastic constants are read from the stresses, in the ground state's own method and magnetic order. The moduli are Hill's means for a dense polycrystal at 0 K. They say how a perfect crystal gives at first, and nothing of when it yields or breaks. Our DFT code, VASP or ABINIT gives the forces and stresses, and our own scripts fit the constants to them. Outside our DFT code they also relax the atoms, and they correct VASP's stress for its cutoff."}, "notes": ["Our DFT code strained the relaxed crystal, in revPBE."], "values": {"bulk_modulus_in_GPa": 80, "shear_modulus_in_GPa": 53, "Young's_modulus_in_GPa": 130}, "structure": {"cell": {"a": 5.455, "c": 10.591}, "sites": [["Zn", "4a", 0, 0, 0], ["Si", "4b", 0, 0, 0.5], ["P", "8d", 0.2685, 0.25, 0.125]], "relaxed_in": "revPBE", "starting_structure": "a calculated one from the Open Quantum Materials Database"}, "notes_on_the_results": {"notes": ["Elastic constants in GPa (atoms relaxed under strains of about 1%, x along a and y in the plane of a and b): C₁₁ = 129, C₁₂ = 51.8, C₁₃ = 57.0, C₃₃ = 128, C₄₄ = 68.0, C₆₆ = 65.5.", "A polycrystal, by Hill's mean: bulk modulus 79.8 GPa, shear modulus 52.7 GPa, Young's modulus 130 GPa, Poisson's ratio 0.23."]}, "run_times": {"this_calculation": ["Our DFT code, revPBE relaxation in a fixed cell for the elastic constants, 4 runs (8 atoms, 147 k-points, 5 steps): 13 to 18 s each on 4 vCPUs (AMD EPYC), summing to 62 s."]}}